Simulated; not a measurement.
{"formula": "Ca2Pt2Sn", "space_group": "C2/c", "property": "band gap", "method": {"name": "HSE06, without phonons or spin–orbit coupling", "program": "dft", "known_error": "In our tests HSE06 closed several narrow gaps, of up to 0.3 eV, and an optical one of 0.75 eV. A zero can also be false where the real crystal has a lower symmetry."}, "structure": {"cell": {"a": 9.958, "b": 5.662, "c": 8.233, "beta": 103.23}, "sites": [["Ca", "8f", 0.1505, 0.1445, 0.1501], ["Pt", "8f", 0.1337, 0.3645, 0.4986], ["Sn", "4e", 0, 0.6466, 0.25]], "relaxed_in": "r²SCAN", "starting_structure": "a calculated one, made by putting other elements into a structure from the Materials Project or the Crystallography Open Database and relaxing it with the learned potential PET-OMat"}, "values": {"band_gap_eV": 0.0, "band_gap_with_spin_orbit_eV": null}, "ground_state": {"method": "r²SCAN", "program": "dft", "energy_above_hull_meV_per_atom": 0, "band_gap_eV": 0.0, "band_gap_with_spin_orbit_eV": 0.0, "magnetic_order": "none"}, "notes_on_the_results": {"notes": ["HSE06 with spin–orbit coupling wasn't run, since so plain a metal would have no gap with it either."]}, "run_times": {"this_property": ["HSE06 single point with band energies (10 atoms, 75 k-points, bands at 11 k-points): 37 s on 16 vCPUs (AMD EPYC)."]}}